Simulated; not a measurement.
{"formula": "SrCuSi4O10", "space_group": "P4/ncc", "property": "lattice thermal conductivity", "of": {"temperature_K": 300}, "method": {"name": "the phonons' Boltzmann equation with three-phonon, four-phonon and isotope scattering but none by spins, and wave-like tunnelling between branches, on forces from r²SCAN", "program": "The DFT code, and phono3py 4.13, with our own scripts for the force constants, the four-phonon rates and the isotopes' scattering", "known_error": "In our test of r²SCAN near 300 K on 44 crystals that are bonded in three dimensions, it lay typically 13% above single crystals' measured values and 50% above polycrystals', and one in ten was off by a factor of 2. None of those was a metal or a magnet, or held hydrogen. Our first tests had four-phonon rates from the quartic constants alone. With this record's method, on r²SCAN's or r²SCAN+rVV10's forces from the DFT code, 68 crystals' conductivities near 300 K lay a median of 12% above their measured values, and missed them by a factor of 1.3 on average. Most of those have no molecular ion."}, "notes": ["The conductivity is a mean over directions, for the perfect lattice as it is at 0 K, whether or not that survives to this temperature.", "The force constants were fitted to the forces in 22 randomly displaced supercells, with Born charges found by perturbation theory with PBEsol+U, on the crystal as relaxed in that, with a U of 7 eV on Cu.", "The forces are those of the ferromagnetic state that was calculated, at 0 K. Heat that the spins carry is left out, and so is their scattering of phonons. That scattering would lower the lattice's part, above all where the spins are disordered. In our test at 300 K, MnF₂, MnO and MnTe, and NiO and Fe₂O₃ with a U, came out at 0.7 to 1.4 times their measured conductivities, but Cr₂O₃ at 3.4 times.", "The strongest bonds set the cubic forces' share, which says little of a loosely held atom.", "The carriers' medians are weighted by the heat that each mode carries, and that of the free path needn't be the product of the other two. These medians follow whichever modes still carry the heat, so more scattering can raise them.", "Branches are counted from the lowest at each wavevector.", "The phonons' mesh has 75 wavevectors, and a listed mode's share of the heat is that of all its equivalent wavevectors together. The modes nearest Γ also stand for the longer waves that the mesh misses, so their shares, and those of the lowest frequencies, depend on the mesh.", "Tunnelling between branches is in the conductivity, and is left out of the shares of the heat and of the medians.", "The grains' walls are taken to scatter every phonon. The values by axis within one grain have the bulk crystal's tunnelling.", "An element's sites are numbered in the order in which the structure lists them.", "The heat capacity and the diffusivity too are the vibrations' alone.", "Wavevectors q are in the reciprocal axes of the conventional cell.", "The remaining notes are on the crystal's structure and ground state.", "r²SCAN can choose the wrong magnetic order, or give one to a crystal that really has none."], "caution": "The crystal's structure or ground state is in some doubt; see the notes after the results.", "values": {"conductivity_W_per_m_K": 1.8, "conductivity_by_axis_W_per_m_K": {"a": 2.2, "b": 2.2, "c": 1.1}, "isotopically_pure_conductivity_W_per_m_K": 1.8, "conductivity_in_100_nm_grains_W_per_m_K": 1.8, "conductivity_by_axis_within_one_100_nm_grain_W_per_m_K": {"a": 2.1, "b": 2.1, "c": 1.0}, "frequency_below_which_heat_is_carried_in_100_nm_grains_cm-1": {"50%": 101, "90%": 489}, "percent_of_heat_by_the_lowest_three_branches_in_100_nm_grains": 18, "lattice_thermal_diffusivity_mm2_per_s": 0.91, "isochoric_heat_capacity_MJ_per_m3_K": 2.03, "heat_carriers": {"median_free_path_nm": 2.3, "median_speed_km_per_s": 2.2, "median_lifetime_ps": 1.1, "percent_of_heat_capacity_that_carries_half_the_heat": 5.5}, "frequency_below_which_heat_is_carried_cm-1": {"50%": 97, "90%": 464}, "percent_of_heat_by_frequency_cm-1": {"0 to 100": 53, "100 to 200": 14, "200 to 300": 16, "300 to 400": 6, "400 to 500": 3, "500 to 600": 2, "600 to 700": 3, "over 700": 4}, "percent_of_heat_by_branch": {"1": 6, "2": 12, "3": 3, "4": 1, "5": 6, "6": 1, "7 to 192": 71}, "modes_that_carry_the_most_heat": [{"branch": 5, "at": "q = (0, 0, 1/3)", "equivalent_wavevectors": 2, "frequency_cm-1": 41, "speed_km_per_s": 5.5, "lifetime_ps": 9.0, "percent_of_heat": 4.8}, {"branch": 2, "at": "q = (1/5, 0, 1/3)", "equivalent_wavevectors": 8, "frequency_cm-1": 39, "speed_km_per_s": 3.1, "lifetime_ps": 6.1, "percent_of_heat": 4.5}, {"branch": 13, "at": "q = (1/5, 0, 0)", "equivalent_wavevectors": 4, "frequency_cm-1": 74, "speed_km_per_s": 6.7, "lifetime_ps": 2.0, "percent_of_heat": 4.2}, {"branch": 2, "at": "q = (1/5, 0, 0)", "equivalent_wavevectors": 4, "frequency_cm-1": 37, "speed_km_per_s": 3.5, "lifetime_ps": 7.2, "percent_of_heat": 4.1}, {"branch": 3, "at": "q = (1/5, 1/5, 1/3)", "equivalent_wavevectors": 8, "frequency_cm-1": 47, "speed_km_per_s": 2.8, "lifetime_ps": 4.0, "percent_of_heat": 2.1}, {"branch": 14, "at": "q = (1/5, 0, 1/3)", "equivalent_wavevectors": 8, "frequency_cm-1": 77, "speed_km_per_s": 4.0, "lifetime_ps": 1.5, "percent_of_heat": 1.7}, {"branch": 1, "at": "q = (0, 0, 1/3)", "equivalent_wavevectors": 2, "frequency_cm-1": 19, "speed_km_per_s": 2.5, "lifetime_ps": 16, "percent_of_heat": 1.7}, {"branch": 2, "at": "q = (0, 0, 1/3)", "equivalent_wavevectors": 2, "frequency_cm-1": 19, "speed_km_per_s": 2.5, "lifetime_ps": 16, "percent_of_heat": 1.7}], "heat_capacity_weighted_anharmonic_linewidth_percent_of_frequency": 3.4, "cubic_forces_at_classical_thermal_displacements_percent_of_harmonic": 13, "four_phonon_percent_of_heat_carrying_phonons_scattering": 13, "tunnelling_percent_of_conductivity": 39}, "structure": {"origin_choice": 2, "cell": {"a": 7.378, "c": 15.669}, "sites": [["Sr", "4b", 0.75, 0.25, 0], ["Cu", "4c", 0.25, 0.25, 0.0887], ["Si", "16g", 0.008, 0.069, 0.3495], ["O", "8f", 0.5341, 0.4659, 0.25], ["O", "16g", -0.0013, 0.2132, 0.8695], ["O", "16g", 0.0158, 0.1356, 0.0863]], "relaxed_in": "r²SCAN", "starting_structure": "a measured one from the Crystallography Open Database"}, "ground_state": {"method": "r²SCAN", "program": "dft", "energy_above_hull_meV_per_atom": 5, "magnetic_order": "ferromagnetic", "kind_of_order_is_decided_in_this_method": false}, "notes_on_the_results": {"notes": ["The isotopes' scattering is by Tamura's formula, with each atom's density of modes from our own sum over 5,208 wavevectors, in place of phono3py's widths.", "The four-phonon rates are our own sum of the golden rule. Beside the quartic constants, their amplitude has the cubic ones in second order, which cancel much of the quartic term where stiff bonds swing.", "Resonances, which the three-phonon rates already count, are subtracted from the four-phonon ones, and a rate that then falls below zero is set to zero.", "The conductivity may not be converged, since the mesh of phonons has only 75 wavevectors.", "The conductivity would be 10% higher without four-phonon scattering, and 1% higher in the relaxation-time approximation.", "Our own correction for the longest sound waves, which phono3py's mesh samples poorly, gives 7% of the conductivity.", "Tunnelling isn't calculated again for the mean values without four-phonon scattering, with one isotope of each element and in grains, but is held at 0.71 W/(m K).", "By the fitted force constants, the lowest optical mode at Γ is 40 cm⁻¹, moving the atoms mostly perpendicular to c, with 48% of its kinetic energy on O (17% on O2 and 16% on O3), 29% on Si, 12% on Sr and 12% on Cu; and the lowest mode of the waves that double the cell, at Z, is 27 cm⁻¹, moving the atoms mostly perpendicular to c, with 40% of its kinetic energy on O (16% on O2 and 15% on O3), 27% on Si, 18% on Sr and 14% on Cu. Under 40 cm⁻¹ the fit can be off by tens of cm⁻¹, and can hide a weak instability.", "A separate calculation of its harmonic spectrum, by frozen waves, found no imaginary mode at its own wavevectors.", "The remaining notes are on the crystal's structure and ground state.", "The magnetic order is undecided, since the lowest states are too close to rank with confidence.", "Without a U, the gap in r²SCAN of a compound with moments on an open d shell can be several times too narrow."]}, "run_times": {"this_property": ["Drawing of randomly displaced supercells: 3 s on 4 vCPUs (AMD EPYC).", "r²SCAN single point, 26 runs (spin-polarised): from 42 s (192 atoms, 2 k-points) to 3.5 min (320 atoms, 3 k-points) on 16 vCPUs (AMD EPYC), summing to 43 min.", "PBEsol+U single point, 3 runs (64 atoms, spin-polarised): from 21 s (18 k-points) to 27 s (75 k-points) on 16 vCPUs (AMD EPYC), summing to 69 s.", "PBEsol+U search for the lowest filling of the orbitals (64 atoms, 4 k-points, spin-polarised, light settings): 5.7 min on 4 vCPUs (AMD EPYC).", "PBEsol+U relaxation (64 atoms, 18 k-points, spin-polarised, 6 steps): 37 s on 16 vCPUs (AMD EPYC).", "PBEsol+U single point with band energies, 2 runs (64 atoms, 75 k-points, spin-polarised): 40 s (bands at 7 k-points) and 58 s (bands at 16 k-points) on 16 vCPUs (AMD EPYC).", "PBEsol+U DFPT permittivity and Born charges with their ground state (64 atoms, 18 k-points, 32-point k-mesh for the field's response in a reduced basis, spin-polarised): 7.2 min on 32 vCPUs (AMD EPYC).", "phono3py and our own script, phonon Boltzmann transport with three-phonon scattering and randomly sampled four-phonon processes, after a fit of force constants to given forces (64 atoms, 75 three-phonon q-points): 21 min on 16 vCPUs (AMD EPYC).", "Together these used 22 vCPU-hours."]}}